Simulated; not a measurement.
{"formula": "Ag2PdCl4", "space_group": "Cmce", "property": "orbital make-up of the electronic states", "method": {"name": "r²SCAN, with Löwdin's projections of the states", "program": "our DFT code", "known_error": "In our tests on 61 crystals, our DFT code and VASP agreed within 0.05 eV on a centre and 1 point on a share nine times in ten, but another choice of orbitals often changes a share by 10 to 60% of itself, and typically moves a centre by 0.1 eV, or by 0.3 for an early metal's d and 0.7 for a metal's p."}, "notes": ["Our DFT code projects the states on free atoms' orbitals, made orthogonal by Löwdin's method, and our own script averages over energy, so counts and shares are approximate.", "A shell's centre is the mean energy of the middle 80% of its filled states, over all its element's atoms, and its marks are the means around their 10% and 90% points. Its count includes its share of the bonds, so a formally empty shell has one too.", "Energies are from the valence-band top, and states are counted down to −12 eV, or −17 for Cl 3p. A shell may have gaps between its marks, so its centre is a mean and needn't be a level. Weight in a distant band can pull a mark far out, and the centre too.", "The shares of the highest filled and the lowest empty state are means over any states that are degenerate with them. Those within 0.3 eV can differ, since a flatter band nearby can outweigh that state.", "The rest of the states lies in shells that aren't named, such as most elements' outer s, or in no orbital, as between the atoms. Most metals' empty p shells aren't projected on, so their neighbours' counts and shares take in part of that weight.", "The remaining notes are on the crystal's structure and ground state.", "r²SCAN puts Cu's and Ag's filled d levels too high, so such a compound's gap is typically 1 to 2 eV too narrow, and can close."], "values": {"filled_shells": {"Ag 4d": {"electrons_per_atom": 9.9, "centre_eV": -2.2, "lower_mark_eV": -3.9, "upper_mark_eV": -1.0}, "Pd 4d": {"electrons_per_atom": 8.8, "centre_eV": -2.26, "lower_mark_eV": -5.3, "upper_mark_eV": -0.8}, "Cl 3p": {"electrons_per_atom": 5.5, "centre_eV": -3.5, "lower_mark_eV": -5.3, "upper_mark_eV": -1.0}}, "shares_within_0.3_eV_of_the_valence_band_top_percent": {"Cl 3p": 48, "Ag 4d": 44, "Pd 4d": 8, "the rest": 1}, "shares_within_0.3_eV_of_the_conduction_band_bottom_percent": {"Cl 3p": 48, "Pd 4d": 45, "Ag 4d": 1, "the rest": 6}, "shares_of_the_highest_filled_state_percent": {"Cl 3p": 50, "Ag 4d": 43, "Pd 4d": 5, "the rest": 1}, "shares_of_the_lowest_empty_state_percent": {"Pd 4d": 47, "Cl 3p": 46, "Ag 4d": 1, "the rest": 6}}, "structure": {"cell": {"a": 10.109, "b": 8.076, "c": 8.1}, "sites": [["Ag", "8e", 0.25, 0.2247, 0.25], ["Pd", "4a", 0, 0, 0], ["Cl", "8d", 0.2295, 0, 0], ["Cl", "8f", 0, 0.1957, 0.7907]], "relaxed_in": "r²SCAN", "starting_structure": "a measured one from the Crystallography Open Database"}, "ground_state": {"method": "r²SCAN", "program": "our DFT code", "energy_above_hull_meV_per_atom": 2, "magnetic_order": "none"}, "run_times": {"this_property": ["Our DFT code, r²SCAN single point with density of states (14 atoms, 48 k-points, 567-point k-mesh for the density of states): 19 s on 16 vCPUs (AMD EPYC)."]}}